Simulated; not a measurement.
{"formula": "K3In(AsO4)2", "space_group": "C2/m", "property": "effective masses", "method": {"name": "r²SCAN without spin–orbit coupling or phonons, as the bare bands' conductivity masses, averaged over each edge's carriers at 300 K", "program": "The DFT code and BoltzTraP2 26.3.1", "known_error": "In our tests against HSE06 with spin–orbit coupling, r²SCAN's mean masses were 8% off for the electrons of 12 semiconductors and 13% off for the holes of nine, which were mostly too light."}, "notes": ["A carrier's mass is the harmonic mean over directions.", "The distance to the next band is the least at one k-point, among the states within 0.1 eV of the edge.", "Coordinates of k are in the reciprocal axes of the conventional cell.", "The remaining notes are on the crystal's structure and ground state.", "The gap in r²SCAN is typically 20 to 30% too narrow, by our tests."], "structure": {"cell": {"a": 9.386, "b": 5.705, "c": 7.985, "beta": 89.91}, "sites": [["K", "2a", 0, 0, 0], ["K", "4i", 0.3041, 0, 0.7822], ["In", "2c", 0, 0, 0.5], ["As", "4i", 0.3475, 0, 0.2974], ["O", "4i", 0.227, 0, 0.4535], ["O", "4i", 0.269, 0, 0.1104], ["O", "8j", 0.0441, 0.2589, 0.6931]], "relaxed_in": "r²SCAN", "starting_structure": "a calculated one, made by putting other elements into a structure from the Materials Project or the Crystallography Open Database and relaxing it with the learned potential PET-OMat"}, "values": {"electron_mass_mₑ": 0.48, "electron_masses_by_direction_mₑ": {"along b": 0.38, "along a": 0.47, "along c": 0.67}, "electron_density_of_states_mass_mₑ": 0.48, "effective_density_of_conduction_states_at_300_K_per_cm3": 8.3e+18, "conduction_bottom_at": "Γ", "distance_to_the_next_conduction_band_eV": 2.12, "hole_mass_mₑ": 2.6, "hole_masses_by_direction_mₑ": {"at 19° from [101]": 1.7, "along b": 2.1, "at 10° from [10−1]": 13}, "hole_density_of_states_mass_mₑ": 3.3, "effective_density_of_valence_states_at_300_K_per_cm3": 1.5e+20, "valence_top_at": "zone-boundary point k = (1, 0, 0)", "distance_to_the_next_valence_band_eV": 0.18}, "ground_state": {"method": "r²SCAN", "program": "dft", "energy_above_hull_meV_per_atom": 0, "magnetic_order": "none"}, "run_times": {"this_property": ["r²SCAN single point with band energies, 5 runs (14 atoms, 48 k-points): from 8 s (bands at 72 k-points) to 29 s (bands at 292 k-points) on 16 vCPUs (Intel Xeon), summing to 90 s.", "r²SCAN single point with band energies (14 atoms, 48 k-points, bands at 46 k-points): 35 s on 4 vCPUs (Intel Xeon).", "BoltzTraP2, band interpolation and Boltzmann transport (14 atoms, 5 bands, 627 irreducible k-points): 24 s on 4 vCPUs (AMD EPYC).", "Together these used 28 vCPU-minutes."]}}